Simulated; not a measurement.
{"formula": "Pd3Au2Al4", "space_group": "C2/m", "property": "orbital make-up of the electronic states", "method": {"name": "r²SCAN, with Löwdin's projections of the states", "program": "our DFT code", "known_error": "In our tests on 61 crystals, our DFT code and VASP agreed within 0.05 eV on a centre and 1 point on a share nine times in ten, but another choice of orbitals often changes a share by 10 to 60% of itself, and typically moves a centre by 0.1 eV, or by 0.3 for an early metal's d and 0.7 for a metal's p."}, "notes": ["Our DFT code projects the states on free atoms' orbitals, made orthogonal by Löwdin's method, and our own script averages over energy, so counts and shares are approximate.", "A shell's centre is the mean energy of the middle 80% of its filled states, over all its element's atoms, and its marks are the means around their 10% and 90% points. Its count includes its share of the bonds, so a formally empty shell has one too.", "Energies are from the Fermi level, and states are counted down to −12 eV, or −17 for Al 3p. A shell may have gaps between its marks, so its centre is a mean and needn't be a level. Weight in a distant band can pull a mark far out, and the centre too.", "Densities of states are of both spins, and are converged to about 5%, except beside narrow peaks and in dips. Those at the Fermi level are averaged over about 0.1 eV, so beside a steep edge they take in its tail.", "The rest of the states lies in shells that aren't named, such as most elements' outer s, or in no orbital, as between the atoms. Most metals' empty p shells aren't projected on, so their neighbours' counts and shares take in part of that weight.", "These states are calculated without spin–orbit coupling, which would split Au 5d."], "structure": {"cell": {"a": 7.521, "b": 4.355, "c": 8.251, "beta": 89.73}, "sites": [["Pd", "2a", 0, 0, 0], ["Pd", "4i", 0.3328, 0, 0.4155], ["Au", "4i", 0.3335, 0, 0.7803], ["Al", "4i", -0.0007, 0, 0.3347], ["Al", "4i", 0.3332, 0, 0.1056]], "relaxed_in": "r²SCAN", "starting_structure": "a calculated one from the Alexandria database"}, "values": {"filled_shells": {"Pd 4d": {"electrons_per_atom": 9.4, "centre_eV": -3.62, "lower_mark_eV": -5.8, "upper_mark_eV": -1.9}, "Au 5d": {"electrons_per_atom": 9.6, "centre_eV": -6.02, "lower_mark_eV": -7.4, "upper_mark_eV": -3.6}, "Al 3p": {"electrons_per_atom": 2.3, "centre_eV": -4.55, "lower_mark_eV": -8.5, "upper_mark_eV": -0.8}}, "states_at_the_fermi_level_per_eV_per_atom": 0.23, "mean_states_per_eV_per_atom_in_ranges_from_the_fermi_level": {"−1.5 to 0 eV": 0.34, "−0.3 to 0 eV": 0.25, "0 to 0.3 eV": 0.22, "0 to 1.5 eV": 0.22}, "shares_at_the_fermi_level_percent": {"Al 3p": 44, "Pd 4d": 24, "Au 5d": 6, "the rest": 26}, "states_at_the_fermi_level_per_eV_per_atom_of_its_element": {"Pd 4d": 0.16, "Au 5d": 0.061, "Al 3p": 0.23}}, "ground_state": {"method": "r²SCAN", "program": "our DFT code", "energy_above_hull_meV_per_atom": 99, "magnetic_order": "none"}, "notes_on_the_results": {"notes": ["Within 1.5 eV of the Fermi level the density of states, per eV and atom and averaged over about 0.1 eV, is highest (0.47) at −1.20 eV. Within 1.5 eV of the Fermi level it is lowest (0.20) at +1.20 eV.", "The remaining notes are on the crystal's structure and ground state.", "The crystal's structure is within 0.1 Å of space group P-3m1."]}, "run_times": {"this_property": ["Our DFT code, r²SCAN single point with density of states (9 atoms, 500 k-points, 2,312-point k-mesh for the density of states): 17 s on 16 vCPUs (AMD EPYC)."]}}